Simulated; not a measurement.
{"title": "Si₂H₆(g) → SiH₃* + SiH₃*, at two bonded surface atoms (bare Al and bare Sb) on AlSb(110)", "sort": "dissociative adsorption", "process": "epitaxy on AlSb from the vapour, or its doping, pretreatment or contamination", "equation": "Si₂H₆(g) → SiH₃* + SiH₃*", "surface": "AlSb(110): unreconstructed, and the face of cleavage rather than the usual one of growth. It is clean. The site is two bonded surface atoms (Al and Sb), which are bare. In the equation, * marks a group on the surface.", "molecules": ["disilane"], "series": [{"series": "dissociative adsorption, as the crystal changes (reaction: Si₂H₆(g) → SiH₃* + SiH₃*; face: (110); cover of the other sites: none; site: two bonded surface atoms)", "what_changes": "the crystal", "here": "AlSb, at two bonded surface atoms (bare Al and bare Sb)"}, {"series": "dissociative adsorption, as the reaction changes (crystal: AlSb; face: (110); cover of the other sites: none; at two bonded surface atoms (bare Al and bare Sb))", "what_changes": "the reaction", "here": "Si₂H₆(g) → SiH₃* + SiH₃*"}], "method": {"slab": "The slab has 5 atomic layers, and was built at the bulk's r²SCAN+rVV10 lattice constants. Its lowest layer is held, as is the underside's ending of H. The top's reconstruction and cover were chosen, and weren't tested against others. For this record DFT relaxed all but the 24 held atoms of the slab's 72 (Al₃₀Sb₃₀H₁₂), in a periodic cell of 13.06 by 12.32 Å at 90° (1.61 nm²) that is 27.5 Å high.", "dft": "Plane-wave PAW DFT in our DFT code, with a cutoff of 510 eV (around which the plane waves fade out), a 2×2 mesh of k-points shifted from Γ by 0.5 and 0.5 of a step, Gaussian smearing of 0.02 eV and a dipole correction. Each gas is one molecule in a box, at the same cutoff. Structures were converged on r²SCAN+rVV10's own forces, to 0.03 eV/Å unless a doubt says otherwise, by our optimiser, in which a learned potential only chooses the next point. Each energy is then a single point with a search for lower electronic states, magnetic ones included. The values in HSE06-D3(BJ), rev-vdW-DF2, RPBE and ωB97M-V are such single points on r²SCAN+rVV10's structures, and not those methods' own minima or saddles. RPBE has no dispersion term, so can put a state that dispersion binds, as it does a large adsorbed molecule, far too high.", "search": "Paths were searched with the potential PET-MAD (PET-MAD-S 1.6, learned from r²SCAN without spin), with D3(BJ) added. From 2 choices of reacting atoms it relaxed 108 poses with the bonds half made, tried to climb from 18 of them to saddles, and drove the bonds from 10 other starts, and found 16 paths, repeats included. The choices were of these sorts: SiH₃ goes to the Al atom and SiH₃ to the Sb atom; SiH₃ goes to the Sb atom and SiH₃ to the Al atom. 3 of the lowest paths were then tried in DFT. The record gives one that runs downhill from the gas if there is one, and otherwise the lowest, preferring those without side reactions. Each saddle has a negative curvature in DFT, and was followed down on both sides. A lower path, or another reaction altogether, may exist. Any barrier between the gas and the path's start wasn't searched for in DFT.", "zero_point_terms": "They are harmonic, from the vibrations of 14 atoms at and around the reacting bonds, with all the others held. Each is for r²SCAN+rVV10's own states, and needn't suit a method whose value is between others.", "warnings": "The optimiser's points go through the program's interface for dynamics, which can warn of a trajectory's energy whenever the search jumps to an unrelated structure. A real change of electronic state at a given structure shows against its single point, and is then listed as a doubt."}, "known_errors": ["This sort of step missed our check against measurements. Against 3 measured activation energies of hydrides' and HCl's sticking on Si(001) and Ge(001), with zero-point terms added and the lowest of our mechanisms for each, r²SCAN+rVV10 was off by 0.33 eV on average (98% of their mean size), and too low in each. On the same structures the error was 0.26 eV (77%) in HSE06-D3(BJ), 0.21 eV (62%) in rev-vdW-DF2, 0.19 eV (57%) in RPBE. An apparent activation energy of sticking is only a rough measure of the saddle's energy from the gas.", "In 94 random steps of this kind, a second search with two to four times the tries found a path more than 0.1 eV lower, or one with no barrier, in 6, where barriers averaged 1.0 eV. Six slower ones hadn't ended, and neither search can find a mechanism that wasn't among its routes.", "On our structures, mostly of non-metals, VASP's single points repeated 133 of r²SCAN+rVV10's barriers to 0.008 eV on average (1% of their mean size), and 159 reaction energies to 0.012 eV (1%). A finer k-mesh moved such values by under 0.01 eV on average (under 1%), and by 0.17 eV at most.", "Energies are electronic ones, extrapolated to no smearing, with no zero-point, thermal or entropy terms and no spin–orbit coupling. They hold for this slab and coverage, and the slab's size wasn't varied for this case."], "reacting_bonds": {"site_and_mechanism": "SiH₃ goes to the Sb atom and SiH₃ to the Al atom", "bonds_to_form": ["Si73–Sb4", "Si74–Al8"], "bonds_to_break": ["Si73–Si74"]}, "outcome": "One saddle was found on the path.", "values": [{"quantity": "barrier", "definition": "The energy of the saddle less that of the adsorbed complex. The path itself starts 0.21 eV above the latter, and no barrier between those two was calculated.", "eV": {"r²SCAN+rVV10": 1.43, "HSE06-D3(BJ)": 1.44, "rev-vdW-DF2": 1.38, "RPBE": 1.21, "ωB97M-V": 1.66}, "agreement": "The slab's 4 methods with dispersion span 0.28 eV, or 20% of r²SCAN+rVV10's value.", "zero_point_term_to_add_eV": {"r²SCAN+rVV10": -0.04}}, {"quantity": "saddle's energy from the gas", "definition": "The energy of the saddle less that of the reactants apart. It's negative where the saddle lies below the gas's level.", "eV": {"r²SCAN+rVV10": 0.76, "HSE06-D3(BJ)": 0.52, "rev-vdW-DF2": 0.78, "RPBE": 1.34, "ωB97M-V": 0.9}, "agreement": "The slab's 4 methods with dispersion agree on the sign, and span 0.38 eV, or 50% of r²SCAN+rVV10's value. RPBE, without dispersion, has the same sign as r²SCAN+rVV10.", "zero_point_term_to_add_eV": {"r²SCAN+rVV10": -0.01}}, {"quantity": "reverse barrier", "definition": "The energy of the saddle less that of the path's end.", "eV": {"r²SCAN+rVV10": 1.62, "HSE06-D3(BJ)": 1.69, "rev-vdW-DF2": 1.56, "RPBE": 1.45, "ωB97M-V": 1.87}, "agreement": "The slab's 4 methods with dispersion span 0.31 eV, or 19% of r²SCAN+rVV10's value.", "zero_point_term_to_add_eV": {"r²SCAN+rVV10": -0.02}}, {"quantity": "largest rise", "definition": "Each method's own largest rise from one state to a later one, between the reactants and the products, among the states that it calculated. In r²SCAN+rVV10 it's from the adsorbed complex to the saddle.", "eV": {"r²SCAN+rVV10": 1.43, "HSE06-D3(BJ)": 1.44, "rev-vdW-DF2": 1.38, "RPBE": 1.34, "ωB97M-V": 1.66}, "agreement": "The slab's 4 methods with dispersion span 0.28 eV, or 20% of r²SCAN+rVV10's value.", "zero_point_term_to_add_eV": {"r²SCAN+rVV10": -0.04}}, {"quantity": "adsorption energy", "definition": "The energy of the adsorbed complex less that of the reactants apart. It's negative where the gas binds, before it reacts. Only places near the reacting sites were searched.", "eV": {"r²SCAN+rVV10": -0.67, "HSE06-D3(BJ)": -0.92, "rev-vdW-DF2": -0.6, "RPBE": 0.13, "ωB97M-V": -0.76}, "agreement": "The slab's 4 methods with dispersion agree on the sign, and span 0.32 eV, or 48% of r²SCAN+rVV10's value. RPBE, without dispersion, has the opposite sign to r²SCAN+rVV10.", "zero_point_term_to_add_eV": {"r²SCAN+rVV10": 0.03}}, {"quantity": "reaction energy", "definition": "The energy of the path's end less that of the reactants apart. It's negative where the step releases energy. The product is the minimum in which this path ends, and may not be the lowest.", "eV": {"r²SCAN+rVV10": -0.85, "HSE06-D3(BJ)": -1.17, "rev-vdW-DF2": -0.78, "RPBE": -0.12, "ωB97M-V": -0.96}, "agreement": "The slab's 4 methods with dispersion agree on the sign, and span 0.39 eV, or 46% of r²SCAN+rVV10's value. RPBE, without dispersion, has the same sign as r²SCAN+rVV10.", "zero_point_term_to_add_eV": {"r²SCAN+rVV10": 0.01}}], "rate_constants": {"about": "log₁₀ of rates in s⁻¹ over one saddle at one site, by harmonic transition-state theory. Each takes its method's energies, and r²SCAN+rVV10's quantum vibrations of the atoms that the zero-point terms cover, with those under 50 cm⁻¹ raised to that. The spread is that of the methods with dispersion. It isn't the whole error, since tunnelling, other paths, anharmonic motion and the other atoms' entropy are left out. None is given where a barrier is too low for the theory, or from a molecule that the method binds by under 3kT. They haven't been checked against measurements, and aren't rates of growth or etching.", "tables": [{"of": "From the gas over the saddle. It's for a free site and an ideal gas at 1 Torr, and holds while adsorbed molecules mostly desorb again. None is given where they would mostly fill the site.", "rates": [{"celsius": 400, "log10_per_second": {"r²SCAN+rVV10": -4.3, "HSE06-D3(BJ)": -2.5, "rev-vdW-DF2": -4.4, "RPBE": -8.6, "ωB97M-V": -5.3}, "spread_in_decades": 2.8}, {"celsius": 550, "log10_per_second": {"r²SCAN+rVV10": -3.2, "HSE06-D3(BJ)": -1.7, "rev-vdW-DF2": -3.2, "RPBE": -6.7, "ωB97M-V": -4.0}, "spread_in_decades": 2.3}, {"celsius": 700, "log10_per_second": {"r²SCAN+rVV10": -2.3, "HSE06-D3(BJ)": -1.1, "rev-vdW-DF2": -2.4, "RPBE": -5.3, "ωB97M-V": -3.0}, "spread_in_decades": 1.9}]}, {"of": "From the adsorbed complex over the saddle. The molecule can desorb instead, so this doesn't rank gases by how readily they react.", "rates": [{"celsius": 400, "log10_per_second": {"r²SCAN+rVV10": 2.2, "HSE06-D3(BJ)": 2.2, "rev-vdW-DF2": 2.6, "RPBE": null, "ωB97M-V": 0.5}, "spread_in_decades": 2.1}, {"celsius": 550, "log10_per_second": {"r²SCAN+rVV10": 4.1, "HSE06-D3(BJ)": 4.1, "rev-vdW-DF2": 4.5, "RPBE": null, "ωB97M-V": 2.7}, "spread_in_decades": 1.8}, {"celsius": 700, "log10_per_second": {"r²SCAN+rVV10": 5.5, "HSE06-D3(BJ)": 5.4, "rev-vdW-DF2": 5.7, "RPBE": null, "ωB97M-V": 4.2}, "spread_in_decades": 1.5}]}, {"of": "Backwards from the path's end over the saddle.", "rates": [{"celsius": 400, "log10_per_second": {"r²SCAN+rVV10": -0.3, "HSE06-D3(BJ)": -0.8, "rev-vdW-DF2": 0.1, "RPBE": 0.9, "ωB97M-V": -2.2}, "spread_in_decades": 2.3}, {"celsius": 550, "log10_per_second": {"r²SCAN+rVV10": 1.9, "HSE06-D3(BJ)": 1.4, "rev-vdW-DF2": 2.2, "RPBE": 2.9, "ωB97M-V": 0.3}, "spread_in_decades": 1.9}, {"celsius": 700, "log10_per_second": {"r²SCAN+rVV10": 3.4, "HSE06-D3(BJ)": 3.0, "rev-vdW-DF2": 3.7, "RPBE": 4.2, "ωB97M-V": 2.1}, "spread_in_decades": 1.6}]}]}, "states": {"about": "All of these are r²SCAN+rVV10's, unless a key names another method. An atom's number is its place in the cell, and a bonded neighbour is any atom within about 1.3 times the sum of the covalent radii, which at a saddle can be a mere contact. Energies count from the surface before the step, with any arriving gas far away. An imaginary wavenumber is from DFT's curvature along a direction that the optimiser's model gave, so its size is a lower limit. Stiff vibrations are the harmonic ones above 1300 cm⁻¹, of the atoms around the reacting bonds alone. Bader's charges are left out where their basins were doubtful, and on a slab with covalent bonds between like atoms, where their signs can mislead. Löwdin's are on another scale, and are too positive by the electrons that their orbitals miss, as their mean shows. A slab's gap and edges are those of the whole thin slab at its k-points, surface states and underside included, so they aren't the material's own. Those points omit Γ, so they can overstate even the slab's gap, and serve only to compare states. Where a molecule has no bound empty level, its LUMO is a state of its box. The dipole is the whole cell's, and is positive where its positive end is on top.", "in_order": [{"state": "the surface before the step", "is": "a minimum", "bonded_neighbours_Å": {"Sb4": "Al7 2.64, Al8 2.64, Al16 2.68", "Al8": "Sb20 2.63, Sb5 2.64, Sb4 2.64"}, "bader_charges_e": {"Sb4": -1.59, "Al8": 1.65}, "loewdin_charges_e": {"Sb4": -0.13, "Al8": 0.25, "mean of all atoms": 0.03}, "gap_eV": {"r²SCAN+rVV10": 1.44, "HSE06-D3(BJ)": 1.76}, "band_edges_from_the_vacuum_eV": {"r²SCAN+rVV10": {"highest_filled": -5.35, "lowest_empty": -3.91}, "HSE06-D3(BJ)": {"highest_filled": -5.51, "lowest_empty": -3.74}}, "dipole_e_Å": 0.14}, {"state": "the arriving gas", "is": "a molecule of Si₂H₆", "lengths_Å": {"Si73–Si74": 2.34}, "stiff_vibrations_per_cm": [2209, 2214, 2215, 2216, 2224, 2225], "bonded_neighbours_Å": {"Si73": "H78 1.48, H79 1.48, H80 1.48, Si74 2.34", "Si74": "H77 1.48, H76 1.48, H75 1.48, Si73 2.34"}, "loewdin_charges_e": {"Si73": 0.4, "Si74": 0.4, "mean of all atoms": 0.05}, "homo_lumo_gap_eV": {"r²SCAN+rVV10": 7.19, "HSE06-D3(BJ)": 7.45}}, {"state": "the adsorbed complex", "is": "a minimum off the path, the lowest that was found with the gas whole, which may lie at another site", "energy_eV": -0.67, "lengths_Å": {"Si73–Si74": 2.35, "H78–Al7": 2.06, "H75–Al8": 2.06}, "stiff_vibrations_per_cm": [1992, 2009, 2213, 2220, 2225, 2232], "bonded_neighbours_Å": {"Al7": "Sb19 2.64, Sb4 2.65, Sb6 2.66", "Al8": "Sb20 2.64, Sb4 2.65, Sb5 2.66", "Si73": "H80 1.48, H79 1.48, H78 1.52, Si74 2.35", "Si74": "H76 1.48, H77 1.48, H75 1.52, Si73 2.35", "H75": "Si74 1.52", "H78": "Si73 1.52"}, "bader_charges_e": {"Al7": 1.72, "Al8": 1.72, "Si73": 2.03, "Si74": 2.03, "H75": -0.76, "H78": -0.76, "sum over the atoms from the gas": -0.15}, "loewdin_charges_e": {"Al7": 0.23, "Al8": 0.23, "Si73": 0.45, "Si74": 0.45, "H75": -0.1, "H78": -0.1, "mean of all atoms": 0.03}, "gap_eV": {"r²SCAN+rVV10": 1.51, "HSE06-D3(BJ)": 1.84}, "dipole_e_Å": 0.45}, {"state": "the path's start", "is": "a minimum", "energy_eV": -0.46, "lengths_Å": {"Si73–Sb4": 3.94, "Si74–Al8": 3.21, "Si73–Si74": 2.35}, "other_bonds_since_the_reactants": "Al8–H75 formed"}, {"state": "the saddle", "is": "a saddle", "energy_eV": 0.76, "lengths_Å": {"Si73–Sb4": 2.72, "Si74–Al8": 2.63, "Si73–Si74": 2.64}, "angles_deg": {"Si74–Si73–Sb4": 78, "Si73–Si74–Al8": 92}, "imaginary_wavenumber_per_cm": 203, "stiff_vibrations_per_cm": [1550, 2046, 2092, 2151, 2173, 2200], "bonded_neighbours_Å": {"Sb4": "Al7 2.63, Al16 2.68, Al8 2.68, Si73 2.72", "Al8": "H75 1.80, Si74 2.63, Sb20 2.65, Sb5 2.65, Sb4 2.68", "Si73": "H79 1.49, H78 1.50, H80 1.50, Si74 2.64, Sb4 2.72", "Si74": "H76 1.49, H77 1.49, H75 1.62, Al8 2.63, Si73 2.64"}, "bader_charges_e": {"Sb4": -1.48, "Al8": 1.89, "Si73": 2.19, "Si74": 1.61, "sum over the atoms from the gas": -0.44}, "loewdin_charges_e": {"Sb4": -0.02, "Al8": 0.22, "Si73": 0.41, "Si74": 0.26, "mean of all atoms": 0.03}, "gap_eV": {"r²SCAN+rVV10": 1.34, "HSE06-D3(BJ)": 1.7}, "dipole_e_Å": 0.07, "other_bonds_since_the_reactants": "Al8–H75 formed"}, {"state": "the path's end", "is": "a minimum", "energy_eV": -0.85, "lengths_Å": {"Si73–Sb4": 2.55, "Si74–Al8": 2.45, "Si73–Si74": 4.85}, "stiff_vibrations_per_cm": [2159, 2171, 2185, 2191, 2199, 2233], "bonded_neighbours_Å": {"Sb4": "Si73 2.55, Al7 2.66, Al16 2.68, Al8 2.76", "Al8": "Si74 2.45, Sb5 2.68, Sb20 2.68, Sb4 2.76", "Si73": "H80 1.48, H79 1.49, H78 1.49, Sb4 2.55", "Si74": "H75 1.49, H76 1.49, H77 1.49, Al8 2.45"}, "bader_charges_e": {"Sb4": -1.36, "Al8": 1.82, "Si73": 2.17, "Si74": 1.44, "sum over the atoms from the gas": -0.52}, "loewdin_charges_e": {"Sb4": 0.03, "Al8": 0.08, "Si73": 0.43, "Si74": 0.26, "mean of all atoms": 0.03}, "gap_eV": {"r²SCAN+rVV10": 1.51, "HSE06-D3(BJ)": 1.84}, "dipole_e_Å": 0.09}]}, "structures": {"about": "Positions in Å of the reacting groups and the atoms that hold them, with the vacuum along +z. The slab is periodic in its plane, so two bonded atoms may be printed a cell apart. The minima and saddles are r²SCAN+rVV10's.", "the path's start": "Sb4 2.16 4.31 16.33; Sb5 6.53 4.33 16.36; Al7 -0.01 5.60 15.59; Al8 4.34 5.72 15.74; Al16 2.18 3.03 13.99; Sb20 4.35 7.63 13.91; Si73 3.67 5.23 19.86; Si74 3.53 7.14 18.50; H75 4.37 6.96 17.23; H76 2.16 7.43 18.02; H77 4.13 8.35 19.11; H78 2.30 4.73 20.13; H79 4.49 4.18 19.21; H80 4.30 5.64 21.14", "the saddle": "Sb4 2.21 4.56 16.04; Sb5 6.56 4.31 16.40; Al7 -0.13 5.66 15.56; Al8 4.51 5.93 15.94; Al16 2.14 2.95 13.90; Sb20 4.38 7.65 13.92; Si73 2.81 3.81 18.58; Si74 3.86 6.23 18.46; H75 4.47 7.14 17.26; H76 2.70 7.14 18.69; H77 4.92 6.58 19.46; H78 1.77 2.73 18.57; H79 4.11 3.09 18.53; H80 2.53 4.40 19.94", "the path's end": "Sb4 2.21 4.60 15.94; Sb5 6.51 4.31 16.40; Al7 -0.20 5.67 15.59; Al8 4.52 6.09 16.19; Al16 2.19 2.96 13.83; Sb20 4.37 7.59 13.98; Si73 1.99 2.82 17.76; Si74 4.04 7.19 18.33; H75 4.79 8.45 18.60; H76 2.58 7.50 18.47; H77 4.37 6.24 19.44; H78 0.77 2.02 17.53; H79 3.18 1.93 17.67; H80 1.94 3.44 19.11"}, "run_times": ["relaxations with the learned potential PET-MAD and D3(BJ) (72 atoms): 22 s on 8 vCPUs (AMD EPYC).", "search for the step's paths with the learned potential PET-MAD and D3(BJ) (80 atoms): 1,896 s on 16 vCPUs (AMD EPYC).", "r²SCAN+rVV10 relaxation in our DFT code, with the learned potential PET-MAD choosing the steps, 4 runs (72 to 80 atoms): 45 to 95 s each on 16 vCPUs (AMD EPYC).", "r²SCAN+rVV10 single point in our DFT code, with a search for lower electronic states, 7 runs (72 to 80 atoms): 102 to 375 s each on 16 vCPUs (AMD EPYC, Intel Xeon).", "r²SCAN+rVV10 relaxation of a molecule in our DFT code, with the learned potential PET-MAD choosing the steps (8 atoms): 16 s on 8 vCPUs (AMD EPYC).", "r²SCAN+rVV10 single point of a molecule in our DFT code, with a search for lower electronic states (8 atoms): 25 s on 8 vCPUs (AMD EPYC).", "r²SCAN+rVV10 search for saddles and their ends in our DFT code, with the learned potential PET-MAD choosing the steps (80 atoms): 991 s on 16 vCPUs (AMD EPYC).", "rev-vdW-DF2 single point of a molecule in our DFT code, with a search for lower electronic states (8 atoms): 11 s on 8 vCPUs (AMD EPYC).", "RPBE single point of a molecule in our DFT code, with a search for lower electronic states (8 atoms): 6 s on 8 vCPUs (AMD EPYC).", "HSE06-D3(BJ) single point of a molecule in our DFT code, with a search for lower electronic states (8 atoms): 13 s on 8 vCPUs (AMD EPYC).", "ωB97M-V single point of a molecule in our DFT code, with a search for lower electronic states (8 atoms): 54 s on 8 vCPUs (AMD EPYC).", "rev-vdW-DF2 single point in our DFT code, with a search for lower electronic states (72 atoms): 94 s on 16 vCPUs (AMD EPYC).", "RPBE single point in our DFT code, with a search for lower electronic states (72 atoms): 68 s on 16 vCPUs (Intel Xeon).", "HSE06-D3(BJ) single point in our DFT code, with a search for lower electronic states (72 atoms): 21 s on one H100.", "ωB97M-V single point in our DFT code, with a search for lower electronic states (72 atoms): 64 s on one H100.", "rev-vdW-DF2 single points on 3 structures in our DFT code, with a search for lower electronic states (80 atoms): 177 s on 16 vCPUs (AMD EPYC).", "RPBE single points on 3 structures in our DFT code, with a search for lower electronic states (80 atoms): 434 s on 16 vCPUs (Intel Xeon).", "HSE06-D3(BJ) single points on 3 structures in our DFT code, with a search for lower electronic states (80 atoms): 61 s on one H100.", "ωB97M-V single points on 3 structures in our DFT code, with a search for lower electronic states (80 atoms): 231 s on one H100.", "r²SCAN+rVV10 force constants by finite differences in our DFT code, 4 runs (72 to 80 atoms): 893 to 3,503 s each on 16 vCPUs (AMD EPYC, Intel Xeon).", "r²SCAN+rVV10 force constants by finite differences in our DFT code (8 atoms): 80 s on 8 vCPUs (AMD EPYC)."]}